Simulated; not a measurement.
{"formula": "Ca2(CN2)F2", "space_group": "P-3m1", "property": "Seebeck coefficient against doping and temperature", "of": {"carriers": "holes"}, "method": {"name": "Boltzmann equation at a constant relaxation time, on r²SCAN's bands with spin–orbit coupling", "program": "The DFT code and BoltzTraP2 26.3.1", "known_error": "In our only tests with gaps over 1 eV in r²SCAN, on three oxides and TiCoSb, whose gaps reach 2.2 eV, it fell short of all 14 measured coefficients, typically by a third. Our checks add no k-points between the lines that a note describes, so a value can occasionally be off by several times what they show, above all where many bands cross near an edge, as in a supercell."}, "notes": ["Each mass is that of one parabolic band with as many holes and the same conductivity or Seebeck coefficient.", "While one sign of carrier conducts, the coefficient depends on how the relaxation time changes with energy, and not on its length. The second set of values has scattering in proportion to the density of states, which in doped crystals missed measurements by more, nearly always falling short, and sometimes had the wrong sign.", "Doping only moves the Fermi level in the static crystal's bands, which is crude at 10²¹ per cm³. Phonon drag and polarons are left out, and whether the crystal can be so doped or so heated isn't calculated.", "The remaining notes are on the crystal's structure and ground state.", "The gap in r²SCAN is typically 20 to 30% too narrow, by our tests."], "caution": "Some of these results are doubtful; see the notes after them.", "structure": {"cell": {"a": 3.751, "c": 8.11}, "sites": [["Ca", "2d", "1/3", "2/3", 0.3005], ["C", "1a", 0, 0, 0], ["N", "2c", 0, 0, 0.1514], ["F", "2d", "1/3", "2/3", 0.5953]], "relaxed_in": "r²SCAN", "starting_structure": "a calculated one, made by putting other elements into a structure from the Materials Project or the Crystallography Open Database and relaxing it with the learned potential PET-OMat"}, "values": {"net_doping_per_cm3": [1e+18, 1e+19, 1e+20, 1e+21], "seebeck_coefficient_microvolt_per_K": {"300 K": [780, 581, 383, 187], "600 K": [845, 646, 448, 251], "900 K": [876, 678, 479, 281]}, "seebeck_coefficient_with_scattering_by_density_of_states_microvolt_per_K": {"300 K": [757, 559, 361, 167], "600 K": [826, 628, 429, 233], "900 K": [871, 673, 475, 278]}, "seebeck_coefficient_by_axis_microvolt_per_K": {"a": {"300 K": [780, 581, 383, 187], "600 K": [845, 646, 448, 251], "900 K": [875, 677, 478, 280]}, "c": {"300 K": [778, 580, 381, 184], "600 K": [849, 651, 453, 257], "900 K": [903, 705, 507, 311]}}, "conductivity_over_relaxation_time_1e18_per_ohm_m_s": {"300 K": [0.004, 0.04, 0.4, 3.9], "600 K": [0.0035, 0.035, 0.35, 3.4], "900 K": [0.0031, 0.031, 0.31, 3.0]}, "conductivity_over_relaxation_time_by_axis_1e18_per_ohm_m_s": {"a": {"300 K": [0.0059, 0.059, 0.59, 5.8], "600 K": [0.0052, 0.052, 0.52, 5.0], "900 K": [0.0045, 0.045, 0.45, 4.4]}, "c": {"300 K": [0.00022, 0.0022, 0.022, 0.21], "600 K": [0.00019, 0.0019, 0.019, 0.18], "900 K": [0.00018, 0.0018, 0.018, 0.18]}}, "fermi_level_below_the_valence_band_top_eV": {"300 K": [-0.18, -0.12, -0.06, 0.01], "600 K": [-0.4, -0.28, -0.16, -0.03], "900 K": [-0.64, -0.46, -0.28, -0.1]}, "conductivity_mass_in_electron_masses": {"300 K": [7.1, 7.1, 7.1, 7.2], "600 K": [8.0, 8.0, 8.0, 8.2], "900 K": [9.1, 9.1, 9.1, 9.3]}, "seebeck_mass_in_electron_masses": {"300 K": [9.2, 9.2, 9.1, 8.6], "600 K": [7.6, 7.6, 7.6, 7.4], "900 K": [6.4, 6.4, 6.4, 6.3]}, "highest_power_factor_over_relaxation_time_1e10_W_per_m_K2_s": {"300 K": 14, "600 K": 22, "900 K": 24}, "doping_at_that_power_factor_per_cm3": {"300 K": 1e+21, "600 K": 1e+21, "900 K": 1e+21}, "seebeck_coefficient_at_that_power_factor_microvolt_per_K": {"300 K": 187, "600 K": 251, "900 K": 281}, "gap_of_these_bands_eV": 4.53}, "ground_state": {"method": "r²SCAN", "program": "dft", "energy_above_hull_meV_per_atom": 11, "magnetic_order": "none"}, "notes_on_the_results": {"notes": ["The holes are so heavy that they may hop rather than move in bands, which the calculation assumes.", "The bands have a gap of 4.53 eV, against a gap of 4.54 eV without spin–orbit coupling.", "Within 0.3 eV of their top, the valence bands have maxima at Γ (one valley, shared by 2 bands).", "The sums count the calculated bands' states within 1.2 eV of the band edges, with BoltzTraP2's limit on the Fermi function's argument (fd._FD_XMAX) set to 60. For the second set, our script finds the mean squared velocity at each energy in bins of 0.005 meV, on up to eight randomly shifted k-meshes.", "BoltzTraP2 interpolated the bands from 563 k-points that symmetry leaves distinct, and misses further points near the edges by about 1 meV. The crystal's lattice planes lie up to 8.1 Å apart, so each k-point near a band edge was put on a line of 16 across the zone, at right angles to those planes. As a check, the sums were repeated with lines of half as many, and with a Fourier series that is smoother from one line to the next, each time with other random shifts. That changes the given tables of Seebeck coefficients and conductivities by 1% or less, with a coefficient's size taken as at least 86 μV/K and at most 500.", "The values without an axis are for grains of all orientations side by side. It can conduct under 5% as well along c as it does at best, so the coefficient there is of little use.", "The highest power factor is sought among the dopings of 10¹⁷ to 10²¹ per cm³ that give the coefficient the carriers' own sign, and leave the Fermi level within 0.5 eV of the gap. At 300, 600 and 900 K it is still rising at one of those limits."]}, "run_times": {"this_property": ["r²SCAN+SOC single point with band energies, 2 runs (7 atoms, 108 k-points): 7 s (bands at 54 k-points) and 10 s (bands at 51 k-points) on 16 vCPUs (Intel Xeon).", "r²SCAN+SOC single point with band energies (7 atoms, 108 k-points, bands at 12 k-points): 11 s on 4 vCPUs (Intel Xeon).", "r²SCAN+SOC single point with band energies, 2 runs (7 atoms, 108 k-points, bands at 238 k-points): 44 to 75 s each on 4 vCPUs (Intel Xeon).", "BoltzTraP2, band interpolation and Boltzmann transport, 3 runs (7 atoms, 3 bands): from 13 s (287 irreducible k-points) to 19 s (563 irreducible k-points) on 4 vCPUs (AMD EPYC), summing to 45 s.", "BoltzTraP2, band interpolation and search for valleys (7 atoms, 3 bands, 93 irreducible k-points): 4 s on 4 vCPUs (AMD EPYC).", "Together these used 16 vCPU-minutes."]}}